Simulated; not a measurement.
{"formula": "BaYAgSe3", "space_group": "Cmcm", "property": "point defect", "of": {"defect": "La on Ba's site"}, "method": {"name": "DD-RSH-CAM supercell at one k-point, with the atoms held where r²SCAN+rVV10 left them after a search in PBEsol, and corrected for its size", "program": "VASP 6.6.1, with our DFT code for the band gap and the permittivities, and pydefect 0.10.1 for the correction", "known_error": "Seventeen donors' levels were 0.19 eV from measured ones on average, but the six deeper than 0.1 eV were 0.4 off and the worst 1.7."}, "notes": ["Charges from +1 to −1 were calculated, in a supercell of 48 atoms whose images lie 9.5 Å apart. There, at one mean-value k-point, away from Γ, VASP relaxed nine defect structures with PBEsol, and then, with r²SCAN+rVV10, the best at each charge that the defect held. A relaxation stops, often at its first step in the second functional, once it is predicted to gain under 4 meV more in the first or 8 meV in the second, and that gain is counted. One that runs out of steps may have up to 50 meV left. The size correction (after Kumagai and Oba) uses a static permittivity of 12.8 to 16.5 by axis.", "The remaining notes are on the crystal's structure and ground state.", "r²SCAN+rVV10 puts Cu's and Ag's filled d levels too high, so such a compound's gap is typically 0.6 to 1.1 eV too narrow, and can close."], "caution": "Some of these results are doubtful; see the notes after them.", "structure": {"cell": {"a": 4.253, "b": 14.098, "c": 10.678}, "sites": [["Ag", "4c", 0, 0.4682, 0.25], ["Ba", "4c", 0, 0.7503, 0.25], ["Y", "4a", 0, 0, 0], ["Se", "4c", 0, 0.0787, 0.25], ["Se", "8f", 0, 0.3629, 0.0494]], "relaxed_in": "r²SCAN+rVV10", "starting_structure": "a measured one from the Crystallography Open Database"}, "values": {"stable_charges": null, "transition_levels": null}, "ground_state": {"method": "r²SCAN+rVV10", "program": "our DFT code", "energy_above_hull_meV_per_atom": 0, "magnetic_order": "none"}, "notes_on_the_results": {"notes": ["VASP then ran DD-RSH-CAM on three of the defect's structures and on the perfect cell, with the atoms held. Those are the states that were stable in r²SCAN or might become so, and the hybrid hasn't tested any other charge. The valence-band top is the perfect cell's highest level, moved by r²SCAN's step from its k-point to the true top, and the gap of 2.4 eV is DD-RSH-CAM's by our DFT code. DD-RSH-CAM's share of exact exchange falls from 100% at short range to 15% at long range, which is the inverse of the crystal's electronic permittivity, and is half way between at 0.4 Å.", "Its levels in DD-RSH-CAM aren't settled, since at a charge of 0 a carrier has a wide orbital, which in so small a cell gains up to 0.3 eV too much by exchange with itself.", "Counting from the valence-band top, the study from r²SCAN+rVV10's energies, in HSE06's gap of 2.1 eV, has (+1/0) shallow, about 0.04 eV from the conduction-band bottom by a hydrogen-like model.", "These further numbers aren't settled. By DD-RSH-CAM's own states, at +1, 0 and −1, (+1/0) lies 0.08 eV below the conduction-band bottom. The energy of so spread an electron depends on the cell. At its one k-point, the perfect crystal's lowest empty level lies 0.45 eV above the conduction-band bottom, and the electron gains up to 0.25 eV by exchange with itself."]}, "run_times": {"this_property": ["Our DFT code, r²SCAN DFPT permittivity and Born charges with their ground state (12 atoms, 81 k-points, further k-points of its own for the field's response): 58 s on 16 vCPUs (AMD EPYC).", "Our DFT code, RPA@r²SCAN dielectric matrix at one q-point with its ground state (12 atoms, 3 k-points, 1,335 empty bands, 150 eV screening cutoff): 35 s on 16 vCPUs (AMD EPYC).", "Our DFT code, DD-RSH-CAM single point (12 atoms, 48 k-points): 3.0 min on 16 vCPUs (AMD EPYC).", "Our DFT code, r²SCAN single point, 2 runs (12 atoms): 15 s (48 k-points) and 25 s (144 k-points) on 4 vCPUs (AMD EPYC).", "Our DFT code, r²SCAN single point with band energies (12 atoms, 48 k-points, bands at 52 k-points): 10 s on 16 vCPUs (AMD EPYC).", "Our DFT code, r²SCAN single point with band energies, 2 runs (12 atoms): 11 s (48 k-points, bands at 8 k-points) and 13 s (81 k-points, bands at 4 k-points) on 4 vCPUs (AMD EPYC).", "Our DFT code, HSE06 single point (12 atoms, 48 k-points): 1.8 min on 16 vCPUs (AMD EPYC).", "Our DFT code, r²SCAN DFPT Γ-point phonons, permittivity and Born charges with their ground state (12 atoms, 81 k-points, further k-points of its own for the field's response): 76 s on 16 vCPUs (AMD EPYC).", "pydefect, finite-size charge corrections, 12 runs: 2 to 3 s each on 4 vCPUs, summing to 31 s.", "Its runs, timed or not, include those on the perfect crystal, and the semilocal search for the defect's structures."]}}